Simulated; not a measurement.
{"formula": "ZrGeSeS3", "space_group": "Cmc2_1", "property": "effective masses", "method": {"name": "r²SCAN+rVV10 without spin–orbit coupling or phonons, as the bare bands' conductivity masses, averaged over each edge's carriers at 300 K", "program": "The DFT code and BoltzTraP2 26.3.1", "known_error": "In our tests against HSE06 with spin–orbit coupling, r²SCAN's mean masses were 8% off for the electrons of 12 semiconductors and 13% off for the holes of nine, which were mostly too light."}, "notes": ["The layers lie in the ac plane.", "A carrier's mass is the harmonic mean over directions.", "The distance to the next band is the least at one k-point, among the states within 0.1 eV of the edge.", "Coordinates of k are in the reciprocal axes of the conventional cell."], "caution": "The crystal's structure or ground state is in some doubt; see the notes after the results.", "values": {"electron_mass_mₑ": 0.71, "electron_masses_by_direction_mₑ": {"along a": 0.32, "along b": 1.4, "along c": 2.6}, "electron_mass_within_layers_mₑ": 0.58, "electron_density_of_states_mass_mₑ": 1.5, "effective_density_of_conduction_states_at_300_K_per_cm3": 4.4e+19, "conduction_bottom_at": "zone-boundary point k = (0, 0, 0.5)", "distance_to_the_next_conduction_band_eV": 0.0, "hole_mass_mₑ": 0.53, "hole_masses_by_direction_mₑ": {"along c": 0.24, "along b": 1.2, "along a": 1.3}, "hole_mass_within_layers_mₑ": 0.41, "hole_density_of_states_mass_mₑ": 0.79, "effective_density_of_valence_states_at_300_K_per_cm3": 1.7e+19, "valence_top_at": "zone-boundary point k = (0, 1, 0)", "distance_to_the_next_valence_band_eV": 0.71}, "structure": {"cell": {"a": 3.624, "b": 14.328, "c": 10.374}, "sites": [["Zr", "4a", 0, 0.1512, 0], ["Ge", "4a", 0, 0.2805, 0.2076], ["Se", "4a", 0, 0.216, 0.4263], ["S", "4a", 0, 0.1177, 0.7422], ["S", "4a", 0, 0.4085, 0.6614], ["S", "4a", 0, 0.4793, 0.4863]], "relaxed_in": "r²SCAN+rVV10", "starting_structure": "a calculated one from the Open Quantum Materials Database"}, "ground_state": {"method": "r²SCAN+rVV10", "program": "dft", "energy_above_hull_meV_per_atom": 76, "magnetic_order": "none"}, "notes_on_the_results": {"notes": ["Two bands meet at the conduction bottom, to within 5 meV.", "The remaining notes are on the crystal's structure and ground state.", "At its size, the gap in r²SCAN+rVV10 is typically 20 to 40% too narrow, by our tests, and can be under half the real one."]}, "run_times": {"this_property": ["r²SCAN+rVV10 single point with band energies, 6 runs (12 atoms, 96 k-points): from 13 s (bands at 48 k-points) to 36 s (bands at 320 k-points) on 16 vCPUs (AMD EPYC), summing to 2.3 min.", "r²SCAN+rVV10 single point with band energies (12 atoms, 96 k-points, bands at 1 k-point): 18 s on 4 vCPUs (AMD EPYC).", "BoltzTraP2, band interpolation and Boltzmann transport (12 atoms, 3 bands, 644 irreducible k-points): 13 s on 4 vCPUs (AMD EPYC).", "Together these used 39 vCPU-minutes."]}}